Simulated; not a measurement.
{"formula": "BaPtTeO6", "space_group": "P312", "property": "Seebeck coefficient against doping and temperature", "of": {"carriers": "holes"}, "method": {"name": "Boltzmann equation at a constant relaxation time, on r²SCAN's bands with spin–orbit coupling", "program": "The DFT code and BoltzTraP2 26.3.1", "known_error": "In our only tests with gaps over 1 eV in r²SCAN, on three oxides and TiCoSb, whose gaps reach 2.2 eV, it fell short of all 14 measured coefficients, typically by a third."}, "notes": ["BoltzTraP2 interpolated the bands from 69 k-points that symmetry leaves distinct, and misses further points near the edges by about 1 meV.", "Each mass is that of one parabolic band with as many holes and the same conductivity or Seebeck coefficient.", "The values without an axis are for grains of all orientations side by side.", "While one sign of carrier conducts, the coefficient depends on how the relaxation time changes with energy, and not on its length. The second set of values has scattering in proportion to the density of states, which in doped crystals missed measurements by more, nearly always falling short, and sometimes had the wrong sign.", "Doping only moves the Fermi level in the static crystal's bands, which is crude at 10²¹ per cm³. Phonon drag and polarons are left out, and whether the crystal can be so doped or so heated isn't calculated.", "The remaining notes are on the crystal's structure and ground state.", "In our tests on compounds of Rh, Ir, Pd, Pt or Au with oxygen or a halogen, the gap in r²SCAN was typically 30 to 50% narrower than HSE06's, which may itself be too wide.", "With spin–orbit coupling a gap in r²SCAN is usually too narrow, so it needn't be nearer the real one than the gap without."], "caution": "Some of these results are doubtful; see the notes after them.", "structure": {"cell": {"a": 5.255, "c": 5.831}, "sites": [["Ba", "1a", 0, 0, 0], ["Pt", "1d", "1/3", "2/3", 0.5], ["Te", "1f", "2/3", "1/3", 0.5], ["O", "6l", 0.3773, 0.01, 0.6865]], "relaxed_in": "r²SCAN", "starting_structure": "a calculated one, made by putting other elements into a structure from the Materials Project or the Crystallography Open Database and relaxing it with the learned potential PET-OMat"}, "values": {"net_doping_per_cm3": [1e+18, 1e+19, 1e+20, 1e+21], "seebeck_coefficient_microvolt_per_K": {"300 K": [734, 536, 341, 166], "600 K": [815, 616, 418, 223], "900 K": [838, 640, 441, 242]}, "seebeck_coefficient_with_scattering_by_density_of_states_microvolt_per_K": {"300 K": [654, 456, 261, 95], "600 K": [786, 587, 391, 210], "900 K": [842, 644, 447, 254]}, "seebeck_coefficient_by_axis_microvolt_per_K": {"a": {"300 K": [746, 548, 353, 176], "600 K": [823, 625, 427, 230], "900 K": [844, 645, 447, 247]}, "c": {"300 K": [689, 491, 294, 110], "600 K": [759, 561, 362, 164], "900 K": [790, 592, 394, 194]}}, "conductivity_over_relaxation_time_1e18_per_ohm_m_s": {"300 K": [0.0036, 0.036, 0.35, 3.0], "600 K": [0.0024, 0.024, 0.24, 2.2], "900 K": [0.0019, 0.019, 0.19, 1.8]}, "conductivity_over_relaxation_time_by_axis_1e18_per_ohm_m_s": {"a": {"300 K": [0.0042, 0.042, 0.42, 3.7], "600 K": [0.0031, 0.031, 0.31, 2.9], "900 K": [0.0025, 0.025, 0.25, 2.4]}, "c": {"300 K": [0.0022, 0.022, 0.21, 1.5], "600 K": [0.00096, 0.0096, 0.094, 0.78], "900 K": [0.0006, 0.006, 0.059, 0.52]}}, "fermi_level_below_the_valence_band_top_eV": {"300 K": [-0.16, -0.1, -0.04, 0.03], "600 K": [-0.38, -0.26, -0.14, -0.02], "900 K": [-0.62, -0.44, -0.26, -0.07]}, "conductivity_mass_in_electron_masses": {"300 K": [7.9, 7.9, 8.1, 9.4], "600 K": [12, 12, 12, 13], "900 K": [15, 15, 15, 16]}, "seebeck_mass_in_electron_masses": {"300 K": [6.5, 6.5, 6.5, 7.1], "600 K": [6.0, 6.0, 6.0, 5.8], "900 K": [4.8, 4.8, 4.8, 4.5]}, "highest_power_factor_over_relaxation_time_1e10_W_per_m_K2_s": {"300 K": 8.2, "600 K": 11, "900 K": 10}, "doping_at_that_power_factor_per_cm3": {"300 K": 1e+21, "600 K": 1e+21, "900 K": 1e+21}, "seebeck_coefficient_at_that_power_factor_microvolt_per_K": {"300 K": 166, "600 K": 223, "900 K": 242}, "gap_of_these_bands_eV": 2.47}, "ground_state": {"method": "r²SCAN", "program": "dft", "energy_above_hull_meV_per_atom": 0, "magnetic_order": "none"}, "notes_on_the_results": {"notes": ["The holes are so heavy that they may hop rather than move in bands, which the calculation assumes.", "The bands have a gap of 2.47 eV, against a gap of 2.62 eV without spin–orbit coupling.", "Within 0.3 eV of their top, the valence bands have maxima at a point near k = (0.33, 0.33, 0.03) (2 valleys, in one spin–orbit branch) and at M (3 valleys, in one spin–orbit branch, 0.07 eV lower). Here k is in the reciprocal axes of the conventional cell. Valleys with a barrier of under 15 meV between them count as one. Where the coupling parts the spins, a valley that is named for a point may lie beside it.", "The highest power factor is sought among the dopings of 10¹⁷ to 10²¹ per cm³ that give the coefficient the carriers' own sign, and leave the Fermi level within 0.5 eV of the gap. At 300, 600 and 900 K it is still rising at one of those limits."]}, "run_times": {"this_property": ["r²SCAN+SOC single point with band energies, 2 runs (9 atoms, 81 k-points): 12 s (bands at 44 k-points) and 16 s (bands at 53 k-points) on 16 vCPUs (AMD EPYC).", "BoltzTraP2, band interpolation and Boltzmann transport (9 atoms, 12 bands, 69 irreducible k-points): 7 s on 4 vCPUs (Intel Xeon).", "BoltzTraP2, band interpolation and search for valleys (9 atoms, 12 bands, 69 irreducible k-points): 2 s on 4 vCPUs (Intel Xeon).", "Together these used 8.1 vCPU-minutes."]}}